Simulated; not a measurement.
{"formula": "Ag2MgF4", "space_group": "I4/mmm", "property": "electric field gradients and quadrupole couplings", "method": {"name": "r²SCAN", "program": "dft", "known_error": "In our tests on 74 crystals, 83 quadrupole couplings of various elements lay typically 10% from the measured ones, and within 25% four times in five, though small ones can be far off."}, "notes": ["The gradients are for atoms at rest. Vzz is the tensor's principal value of largest size. A coupling is the size of eQVzz/h, for the isotope's tabulated quadrupole moment Q (Stone, IAEA, INDC(NDS)-0833, 2021). A site's number counts its element's sites in the structure's order.", "The remaining notes are on the crystal's structure and ground state.", "r²SCAN puts Cu's and Ag's filled d levels too high, so such a compound's gap is typically 1 to 2 eV too narrow, and can close."], "structure": {"cell": {"a": 3.872, "c": 12.28}, "sites": [["Ag", "4e", 0, 0, 0.3482], ["Mg", "2a", 0, 0, 0], ["F", "4c", 0, 0.5, 0], ["F", "4e", 0, 0, 0.1616]], "relaxed_in": "r²SCAN", "starting_structure": "a calculated one from the Alexandria database"}, "values": {"sites": {"Ag": {"Vzz_1e21_V_per_m2": -5.08, "asymmetry": 0.0}, "Mg": {"Vzz_1e21_V_per_m2": 0.37, "asymmetry": 0.0, "Vzz_axis": "along c (towards a neighbouring F)", "isotope": "25Mg", "quadrupole_coupling_size_MHz": 1.8, "highest_NQR_line_MHz": 0.541}, "F1": {"Vzz_1e21_V_per_m2": 1.9, "asymmetry": 0.22}, "F2": {"Vzz_1e21_V_per_m2": 3.6, "asymmetry": 0.0}}}, "ground_state": {"method": "r²SCAN", "program": "dft", "energy_above_hull_meV_per_atom": 37, "magnetic_order": "none"}, "run_times": {"this_property": ["r²SCAN single point with electric field gradients (7 atoms, 400 k-points): 4 s on 4 vCPUs (AMD EPYC)."]}}